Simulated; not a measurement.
{"reaction": "[Sn(OH)₃(H₂O)₃]⁺ + 2 e⁻ ⇌ [Sn(OH)₃]⁻ + 3 H₂O", "what": "Reduction of Sn(IV) with only water's ligands, at a net charge of +1, to Sn(II), with no proton", "about": "An equilibrium in water at 25 °C and infinite dilution, of the sort that decides what wet etches, cleans and polishes dissolve and keep in solution. A complex here has one central atom, and is given in its lowest form found, with whatever number of bound waters that has. Ions and ligands are crossed to fill series, so many of these species would really precipitate, polymerise or react further, or form too slowly to be seen, and none of that is considered.", "series": ["Reduction of M(IV) with only water's ligands, at a net charge of +1, to M(II), with no proton", "Reduction of Sn(IV) with only water's ligands, at a net charge of q, to Sn(II), with no proton"], "method": {"solvent": "There are two models of the water, both inside a continuum. The fuller one gives each solute 12 explicit outer waters, beyond any that are bound to its centre. The other has no outer waters. The continuum has no hydrogen bonds, and hydrates small or highly charged ions too weakly, so without outer waters a reaction that neutralises charge is often too favourable by many powers of ten.", "structures": "The learned potential OrbMol-v2, with a cheap continuum and corrections from DFT, searched the number of bound waters, the donors, the protons' places, the shape and the conformation. The lowest forms were then relaxed in B3LYP-D4 by PySCF, in C-PCM water with SMD's radii, with def2-SVP on H to F, def2-TZVP on heavier atoms (less the main groups' f functions), and diffuse functions on N, chalcogens and halogens. They were ranked by their free energy in ωB97M-V, the main method, less 8 kJ/mol for each bound water, which is our estimate of its gain from outer waters. The lowest was given outer waters, as were any close second and any likely form with one or two more bound waters, which may last only among outer ones. The lowest of those was then taken, by that method and the potential's vibrations, or by DFT's own where those were in doubt. It's used in every method. The model with no outer waters uses the form from which that cluster was begun, which needn't be its own lowest. Except under its clusters, a species is described below as it is with no outer waters.", "outer_waters": "The learned potential searched about 250 arrangements of the outer waters on that form, and B3LYP-D4 relaxed the whole of the likeliest cluster in which the solute keeps its protons and ligands. Its vibrations are from one-sided differences of DFT's forces, less the potential's estimate of their anharmonic error. A solute X has the chemical potential of X(H₂O)₁₂, less that of (H₂O)₁₂ at a twelfth of the liquid's concentration. One minimum so stands for the liquid's many arrangements. Bound waters may come off as it relaxes, which leaves more than 12 outer ones, and those further ones are subtracted at water's own chemical potential. The solute's conformation isn't searched again among the waters, so it may keep an inner hydrogen bond that they would really open. A free ligand, or an ion with only water's ligands, usually has the mean of two or three independent searches. Any CCSD(T) value with outer waters is ωB97M-V's, plus what CCSD(T) changes in the reaction without them, in which each proton is for this counted as H₃O⁺ less H₂O. There is none if a species has another form among the waters.", "free_energies": "All methods share the terms for nuclear motion: a rigid rotor with B3LYP-D4's unscaled harmonic vibrations, from differences of its forces, with Grimme's free-rotor entropy for modes under about 100 cm⁻¹. Small imaginary wavenumbers, which waters' nearly free turns often give, count as real. The terms include the spin's multiplicity and the symmetry number, which for a complex and its clusters is that of its donors on the nearest ideal polyhedron, halved if it's chiral and its ligand isn't. A linear complex has the whole molecule's, if that is larger. Other forms, conformers and orbital degeneracy aren't counted. Solutes are at 1 mol/L, and water is the pure liquid.", "energies": "Final energies are single points by PySCF, in the def2-TZVPD basis with density fitting, in SMD's continuum of water at 25 °C, with SMD18's radii for Br and I and at least 2 Å for each metal. Elements past Kr have def2's scalar-relativistic core potentials, and there is no other relativity, no spin–orbit coupling and no counterpoise correction. The second continuum is C-PCM, with 1.2 times the van der Waals radii (1.32 Å for H, and at least 2.4 Å for metals) and no surface tensions. The values in a vacuum are on the same structures. There most ions with two or more negative charges don't bind their last electrons, which only the basis holds in. CCSD(T) is a composite estimate of its basis limit in a vacuum, with ωB97M-V's solvation energy added: Hartree–Fock in quadruple zeta, MP2's correlation extrapolated from triple and quadruple zeta (both by PySCF), and Psi4's DLPNO-CCSD(T) less its local MP2 in triple zeta, with its normal cut-offs, but for a tight one on pairs and looser ones on triples. The bases are jun-cc-pV(n+d)Z for H, B to F and Al to Cl, cc-pwCVnZ for the d block, and aug-cc-pwCVnZ less its highest diffuse shell for the heavier p block, with core potentials from Cu on. The d block's outer cores and the heavier p block's d shells are correlated, and other cores are frozen. On 14 small reactions of ours, the local approximation was 0.014 eV (0.6% of their mean size) from canonical CCSD(T) on average, and at most 0.04 eV (3%), and bound every complex a little too weakly.", "water": "With outer waters, a water molecule's chemical potential is the step from (H₂O)₁₂ to (H₂O)₁₃, by the means of about 16 searches of each. Without them, it's that of one molecule in the continuum, at 55.34 mol/L.", "protons": "With outer waters, the proton's chemical potential is calculated, as the step from (H₂O)₁₂ to H⁺(H₂O)₁₂. Without them it isn't calculated: its hydration free energy is −1112.5 kJ/mol, which Tissandier and colleagues derived from measurements (as given by Kelly, Cramer and Truhlar, J. Phys. Chem. B 111, 408).", "electrons": "The electron is at the standard hydrogen electrode, with H₂ gas at 1 bar calculated in the same method.", "properties": "Charges, spins and Wiberg's bond orders are of ωB97M-V's orbitals in SMD, in intrinsic atomic orbitals that are built on the free atoms' Hartree–Fock orbitals. The frontier levels are that calculation's too, where the lowest empty one is often a diffuse state, and the dipole is about the centre of mass.", "tests": "Of 464 species that were searched again with twice the starts, 13 came out over 14 kJ/mol lower with outer waters, which is 2.5 powers of ten in a constant, and 13 as much higher. The largest fall was 25 kJ/mol. Of 925 searches of outer waters on ions that had several, 1 ended over 25 kJ/mol above their middle one, or the lower of two. Such a stray is left out, but wouldn't be noticed in a complex with a ligand, which nearly always has only one. In 189 reactions with no outer waters, ωB97M-V/def2-QZVPPD was 2.9 kJ/mol from the main method on average (4.2% of their free energies' mean size). In 189 reactions with no outer waters, ωB97M-V by Psi4 was 0.9 kJ/mol from the main method on average (1.3% of their free energies' mean size).", "runs": "The runs below include those on rival forms, whose warnings needn't apply to the forms that are used."}, "doubts": ["Some of these results are doubtful; see the notes after them."], "results": [{"model": "with 12 outer waters", "equation": "[Sn(OH)₃(H₂O)₃]⁺ + 2 e⁻ ⇌ [Sn(OH)₃]⁻ + 3 H₂O", "known_error": "Against 76 potentials that were measured, or follow from measured constants, ωB97M-V's values with 12 outer waters were 0.20 V off on average (34% of their mean size), with a mean error of +0.12. The other methods' average misses were: PBE0-D3(BJ) 0.19, r²SCAN-D4 0.31, CCSD(T) 0.08 (on 12). Between like-charged cases that differ only in the ion or the ligand, the 104 changes were off by 35% of their measured mean size, and 96% of the 83 of 0.2 V or more had the right sign. Within one oxidation state, the 46 changes were off by 14% of their measured mean size, and 100% of the 35 of 0.2 V or more had the right sign. The check of ωB97M-V, whose marks were 0.3 V, 50% and 85%, was passed. For the 4 with this ion, the mean error was −0.08. For the 47 with only water's ligands, the mean error was +0.14, with a standard deviation of 0.27. Too few have this case's charges to give an error for those.", "scatter": "Independent searches of one solute's outer waters scatter by about 6 kJ/mol, which here is a standard deviation of about 0.02 in the value.", "standard potential against the hydrogen electrode, in V": {"ωB97M-V": -0.28, "PBE0-D3(BJ)": -0.09, "r²SCAN-D4": -0.23, "CCSD(T)": -0.3}, "agreement": "The 4 methods agree in sign, and span 0.21, or 75% of ωB97M-V's value. They share the structures and the model of the water, whose errors aren't in that spread."}, {"model": "with no outer waters", "equation": "[Sn(OH)₃(H₂O)₃]⁺ + 2 e⁻ ⇌ [Sn(OH)₃]⁻ + 3 H₂O", "known_error": "Against 76 potentials that were measured, or follow from measured constants, ωB97M-V's values with no outer waters were 0.47 V off on average (83% of their mean size), with a mean error of +0.43. The other methods' average misses were: PBE0-D3(BJ) 0.36, r²SCAN-D4 0.27, LC-ωPBE-D3(BJ) 0.44, CCSD(T) 0.29 (on 12). Between like-charged cases that differ only in the ion or the ligand, the 104 changes were off by 29% of their measured mean size, and 99% of the 83 of 0.2 V or more had the right sign. Within one oxidation state, the 46 changes were off by 18% of their measured mean size, and 100% of the 35 of 0.2 V or more had the right sign. The check of ωB97M-V, whose marks were 0.3 V, 50% and 85%, was missed. For the 4 with this ion, the mean error was +0.70. For the 47 with only water's ligands, the mean error was +0.43, with a standard deviation of 0.37. Too few have this case's charges to give an error for those.", "standard potential against the hydrogen electrode, in V": {"ωB97M-V": 0.15, "PBE0-D3(BJ)": 0.06, "r²SCAN-D4": -0.03, "LC-ωPBE-D3(BJ)": -0.08, "CCSD(T)": 0.03}, "agreement": "The 5 methods differ in sign, and span 0.23, or 153% of ωB97M-V's value. They share the structures and the model of the water, whose errors aren't in that spread.", "in_another_continuum": {"ωB97M-V in C-PCM": 0.17}}], "free_energy's_parts_kJ_per_mol, with H₂ as the reductant": {"ωB97M-V energy in a vacuum": 2374.5, "ωB97M-V SMD solvation": -41.1, "the protons' cited hydration": -2225.1, "B3LYP-D4 nuclear motion, with spin and symmetry": -136.4, "total with no outer waters": -28.1, "ωB97M-V change to the model with outer waters": 81.8, "total with 12 outer waters": 53.7}, "species": [{"species": "[Sn(OH)₃(H₂O)₃]⁺", "spin": "singlet", "coordination_number": 6, "shape": "octahedral", "opposite_each_other": ["H₂O and H₂O", "H₂O and OH", "OH and OH"], "bonds_to_the_centre": [{"donor": "OH", "B3LYP-D4_lengths_Å": [1.993, 1.997, 2.007], "ωB97M-V_bond_orders": [0.66, 0.66, 0.64]}, {"donor": "H₂O", "B3LYP-D4_lengths_Å": [2.226, 2.229, 2.246], "ωB97M-V_bond_orders": [0.31, 0.31, 0.3]}], "ωB97M-V_charges_e": {"Sn": 2.0, "OH, on average": -0.54, "H₂O, on average": 0.2}, "most_positive_proton": {"on": "O", "ωB97M-V_charge_e": 0.45, "B3LYP-D4_bond_length_Å": 0.975}, "ωB97M-V_levels_eV": {"highest filled": -11.311, "lowest empty": 0.005}, "ωB97M-V_dipole_D": 7.59, "ωB97M-V_SMD_solvation_energy_kJ_per_mol": -367.6, "CCSD_T1_diagnostic": 0.0134, "B3LYP-D4_zero_point_energy_kJ_per_mol": 296.8, "symmetry_number": 2, "searched": {"relaxations by the learned potential": 264, "constitutions ranked by DFT": 7, "forms that DFT began to relax": 6}, "B3LYP-D4_harmonic_wavenumbers_cm⁻¹": "26 86 104 109 115 132 139 150 166 176 180 186 198 210 222 302 325 336 467 483 496 548 568 607 672 682 696 855 903 934 1575 1577 1580 3707 3709 3719 3772 3775 3777 3782 3784 3793", "B3LYP-D4_atoms_Å": "Sn 0.000 0.000 0.000; O -0.493 -1.908 0.318; O 2.048 -0.873 0.296; O -0.033 0.343 2.202; O 1.099 1.647 -0.229; O -1.781 0.870 -0.312; O 0.322 -0.477 -2.150; H -1.457 -2.022 0.274; H 2.095 -1.666 0.859; H 2.726 -0.258 0.629; H 0.054 -0.453 2.758; H 0.613 0.990 2.541; H 0.526 2.413 -0.397; H -2.512 0.235 -0.231; H 1.046 0.004 -2.591; H 0.447 -1.420 -2.361", "its_clusters_with_outer_waters": [{"hydrogen_bonds_given_to_the_outer_waters": 9, "hydrogen_bonds_taken_from_them": 4, "ωB97M-V_charge_on_them_e": 0.41, "B3LYP-D4_bonds_to_the_centre_Å": {"OH": [2.01, 2.032, 2.047], "H₂O": [2.144, 2.161, 2.203]}, "ωB97M-V_chemical_potential_less_that_with_no_outer_waters_kJ_per_mol": -47.3}, {"hydrogen_bonds_given_to_the_outer_waters": 9, "hydrogen_bonds_taken_from_them": 5, "ωB97M-V_charge_on_them_e": 0.39, "B3LYP-D4_bonds_to_the_centre_Å": {"OH": [2.027, 2.035, 2.04], "H₂O": [2.128, 2.176, 2.181]}, "ωB97M-V_chemical_potential_less_that_with_no_outer_waters_kJ_per_mol": -38.6}, {"hydrogen_bonds_given_to_the_outer_waters": 8, "hydrogen_bonds_taken_from_them": 6, "ωB97M-V_charge_on_them_e": 0.31, "B3LYP-D4_bonds_to_the_centre_Å": {"OH": [2.026, 2.042, 2.043], "H₂O": [2.133, 2.169, 2.171]}, "ωB97M-V_chemical_potential_less_that_with_no_outer_waters_kJ_per_mol": -48.0}], "the_first_cluster's_B3LYP-D4_atoms_Å": "Sn 0.000 0.000 0.000; O -0.398 -1.970 0.388; O 2.045 -0.522 0.465; O -0.223 0.372 2.160; O 0.697 1.846 -0.378; O -1.936 0.506 -0.351; O 0.430 -0.427 -2.057; H -1.332 -2.168 0.160; H 2.234 -1.381 0.953; H 2.580 0.190 0.928; H -0.067 -0.456 2.684; H 0.357 1.096 2.541; H 0.335 2.545 0.209; H -2.516 -0.280 -0.308; H 1.405 -0.281 -2.326; H 0.197 -1.346 -2.390; O 3.439 1.363 1.711; H 4.065 1.015 2.364; H 2.737 1.825 2.230; O 2.926 -0.144 -2.684; H 3.271 -0.974 -2.276; H 3.199 0.601 -2.095; O 0.166 -2.189 2.992; H -0.449 -2.667 3.568; H -0.168 -2.302 2.062; O -0.374 3.807 1.331; H -0.411 4.739 1.069; H -1.305 3.457 1.286; O 3.274 2.086 -1.095; H 2.308 2.058 -0.860; H 3.696 1.907 -0.236; O 1.246 -3.765 -0.659; H 0.973 -4.665 -0.427; H 0.591 -3.141 -0.228; O 0.063 -2.869 -3.003; H 0.487 -3.355 -2.257; H -0.853 -3.186 -3.025; O -2.776 2.620 1.068; H -3.128 2.296 1.910; H -2.507 1.801 0.563; O 1.240 2.431 2.968; H 1.210 2.693 3.900; H 0.696 3.092 2.467; O -3.131 -2.110 -0.246; H -3.460 -2.494 -1.074; H -3.767 -2.387 0.432; O 2.599 -2.772 1.736; H 2.304 -3.369 1.021; H 1.849 -2.756 2.368; O 3.622 -2.635 -1.670; H 2.817 -3.051 -1.291; H 4.254 -2.608 -0.935"}, {"species": "[Sn(OH)₃]⁻", "spin": "singlet", "coordination_number": 3, "shape": "trigonal pyramidal", "bonds_to_the_centre": [{"donor": "OH", "B3LYP-D4_lengths_Å": [2.123, 2.124, 2.127], "ωB97M-V_bond_orders": [0.57, 0.57, 0.56]}], "ωB97M-V_charges_e": {"Sn": 0.99, "OH, on average": -0.66}, "most_positive_proton": {"on": "O", "ωB97M-V_charge_e": 0.369, "B3LYP-D4_bond_length_Å": 0.97}, "ωB97M-V_levels_eV": {"highest filled": -8.161, "lowest empty": 1.052}, "ωB97M-V_dipole_D": 9.01, "ωB97M-V_SMD_solvation_energy_kJ_per_mol": -316.3, "CCSD_T1_diagnostic": 0.018, "B3LYP-D4_zero_point_energy_kJ_per_mol": 93.0, "B3LYP-D4_symmetric_stretch_of_the_bonds_to_the_centre_cm⁻¹": 445, "symmetry_number": 3, "searched": {"relaxations by the learned potential": 264, "constitutions ranked by DFT": 6, "forms that DFT began to relax": 9}, "B3LYP-D4_harmonic_wavenumbers_cm⁻¹": "73i 11 104 182 192 195 400 406 445 708 712 737 3790 3793 3794", "B3LYP-D4_atoms_Å": "Sn 0.000 0.000 0.000; O 0.196 2.081 0.368; O -2.027 0.184 0.605; O -0.575 0.462 -1.996; H 1.133 2.333 0.381; H -2.222 -0.449 1.313; H -0.455 -0.315 -2.564", "its_clusters_with_outer_waters": [{"hydrogen_bonds_given_to_the_outer_waters": 2, "hydrogen_bonds_taken_from_them": 6, "ωB97M-V_charge_on_them_e": -0.47, "B3LYP-D4_bonds_to_the_centre_Å": {"OH": [2.118, 2.133, 2.164]}, "ωB97M-V_chemical_potential_less_that_with_no_outer_waters_kJ_per_mol": -2.4}, {"hydrogen_bonds_given_to_the_outer_waters": 3, "hydrogen_bonds_taken_from_them": 6, "ωB97M-V_charge_on_them_e": -0.44, "B3LYP-D4_bonds_to_the_centre_Å": {"OH": [2.137, 2.138, 2.138]}, "ωB97M-V_chemical_potential_less_that_with_no_outer_waters_kJ_per_mol": -3.4}, {"hydrogen_bonds_given_to_the_outer_waters": 3, "hydrogen_bonds_taken_from_them": 6, "ωB97M-V_charge_on_them_e": -0.44, "B3LYP-D4_bonds_to_the_centre_Å": {"OH": [2.137, 2.137, 2.139]}, "ωB97M-V_chemical_potential_less_that_with_no_outer_waters_kJ_per_mol": -6.3}], "the_first_cluster's_B3LYP-D4_atoms_Å": "Sn 0.000 0.000 0.000; O 0.270 1.983 -0.737; O -2.077 0.396 -0.116; O -0.047 -0.828 -1.999; H 1.204 2.107 -1.016; H -2.589 -0.344 0.277; H 0.664 -1.482 -2.097; O 2.948 2.261 -1.648; H 2.853 1.984 -2.594; H 3.470 1.556 -1.235; O -3.685 -1.721 0.894; H -4.014 -1.949 -0.013; H -3.132 -2.473 1.156; O -2.857 2.612 1.220; H -2.059 3.187 1.156; H -2.572 1.772 0.762; O 2.530 1.591 -4.276; H 1.594 1.258 -4.282; H 3.065 0.849 -4.597; O -2.211 -0.356 -5.394; H -1.395 0.082 -5.038; H -1.918 -0.822 -6.192; O -4.774 3.362 -0.550; H -4.569 4.250 -0.880; H -4.075 3.174 0.133; O -0.479 4.002 0.807; H -0.139 3.240 0.246; H 0.095 4.017 1.587; O -3.491 1.415 -2.163; H -4.038 2.084 -1.696; H -2.975 0.980 -1.429; O -2.245 -1.969 -3.089; H -2.323 -1.465 -3.930; H -1.459 -1.561 -2.635; O -1.209 2.854 -2.802; H -0.667 2.581 -2.010; H -2.079 2.415 -2.645; O -4.521 -2.130 -1.665; H -4.871 -3.013 -1.851; H -3.687 -2.061 -2.206; O -0.062 0.777 -4.142; H -0.029 0.162 -3.352; H -0.482 1.594 -3.766"}], "notes_on_the_results": {"doubts": ["[Sn(OH)₃(H₂O)₃]⁺: In a cluster with outer waters: It has an imaginary wavenumber of 118i cm⁻¹, which was counted as real, so it may not be a minimum."]}, "run_times": ["a search by a learned potential (OrbMol-v2, with a cheap continuum), with single points by B3LYP-D4 in C-PCM water in PySCF, 3 runs (3 to 19 atoms): 18 to 162 s each on 8 vCPUs (AMD EPYC).", "relaxation of the likeliest forms by B3LYP-D4 in C-PCM water, in PySCF (16 atoms): 333 s on 8 vCPUs (AMD EPYC).", "a search by a learned potential (OrbMol-v2, with a cheap continuum), with single points and forces by B3LYP-D4 in C-PCM water in PySCF, 2 runs (13 to 16 atoms): 91 to 134 s each on 8 vCPUs (AMD EPYC).", "relaxation of the likeliest forms by B3LYP-D4 in C-PCM water, in PySCF, 3 runs (3 to 13 atoms): 17 to 203 s each on 4 vCPUs (AMD EPYC).", "vibrations by B3LYP-D4 in C-PCM water, in PySCF, 3 runs (2 to 7 atoms): 5 to 65 s each on 4 vCPUs (AMD EPYC).", "def2-TZVPD single points in PySCF, in four functionals in SMD water, and in ωB97M-V also in C-PCM and a vacuum, 8 runs (2 to 16 atoms): 5 to 347 s each on 4 vCPUs (AMD EPYC).", "vibrations by B3LYP-D4 in C-PCM water, in PySCF (16 atoms): 316 s on 16 vCPUs (AMD EPYC).", "a search of outer waters by a learned potential (OrbMol-v2, with a cheap continuum), 6 runs (43 to 52 atoms): 566 to 928 s each on 32 vCPUs (AMD EPYC, Intel Xeon).", "relaxation with outer waters by B3LYP-D4 in C-PCM water, in PySCF, 6 runs (43 to 52 atoms): 326 to 938 s each on 16 vCPUs (AMD EPYC, Intel Xeon).", "vibrations with outer waters by B3LYP-D4 in C-PCM water, in PySCF, 9 runs (43 to 52 atoms): 1,232 to 1,857 s each on 32 vCPUs (AMD EPYC, Intel Xeon).", "def2-TZVPD single points in PySCF, in three functionals in SMD water, 6 runs (43 to 52 atoms): 527 to 1,276 s each on 16 vCPUs (AMD EPYC, Intel Xeon).", "a search for forms with more bound waters by a learned potential (OrbMol-v2, with a cheap continuum), with single points by B3LYP-D4 in C-PCM water in PySCF (13 atoms): 46 s on 8 vCPUs (AMD EPYC).", "relaxation by B3LYP-D4 in C-PCM water, in PySCF (2 atoms): 17 s on 4 vCPUs (AMD EPYC)."]}